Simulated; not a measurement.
{"property": "capture of carriers at a defect's level", "host": "α-quartz SiO₂", "formula": "SiO2", "space_group": "P3_221", "defect": "a vacancy of Si next to an interstitial Li", "symbol": "v_Si–Li_i", "level": "(+1/0)", "series": ["Capture at the levels of v_Si–Li_i in α-quartz SiO₂", "Capture at the (+1/0) level of v_Si in α-quartz SiO₂, alone and with a neighbouring defect", "Capture at the (+1/0) level of Li_i in α-quartz SiO₂, alone and with a neighbouring defect"], "method": "Every value is calculated by DFT, and not measured, in our plane-wave PAW DFT code. Each is under its method's name: the screened hybrid HSE06; DD-r²SCAN, which is r²SCAN with a share of 1/ε∞ = 0.417 of unscreened exact exchange; the middle-range hybrid HISS; or plain r²SCAN, whose gap is too narrow. The cell has 144 sites, on r²SCAN's lattice, with one mean-value k-point and smooth cutoffs centred on 510 eV (HSE06 and HISS) and 540 eV (DD-r²SCAN and r²SCAN). Each charge's start came from a search of many sites, shapes and spins in r²SCAN and HSE06, on an earlier build. HSE06 relaxed those starts. To find two states that a downhill path joins, one charge's structure is then given the other charge and relaxed. Each method relaxed both states at those spins, and followed each along the line through the minima, with closed shells kept unpolarised. Lower electronic states were searched for at both minima's structures, and not at the other points. The points take a looser SCF tolerance than the default, which moved a test's energy by under 0.2 meV. Where the carrier leaves its orbital on the defect, the difference of the two curves is extended as a straight line. Levels have Kumagai and Oba's correction (Phys. Rev. B 89, 195205), and count from that method's own band edges. The ions beyond the cell are added, as a second vibration that a point charge displaces, to the relaxation energies, Huang–Rhys factors, light, barriers and cross-sections. Cross-sections follow Alkauskas, Yan and Van de Walle (Phys. Rev. B 90, 075202), on each method's anharmonic curves. All take HSE06's electron–phonon coupling with the bands within 26 meV of the edge, uncorrected for the cell's charge, and a point charge's Sommerfeld factor at HSE06's harmonic mean mass. That analysis is by our own code. There is no spin–orbit coupling, dispersion term, vibrational entropy or narrowing of the gap by vibrations.", "lab_check": {"result": "This kind missed most of the marks that were set before it was compared with measurements. Only its levels passed. The figures are HSE06's, mostly for Si, Ge and GaN, and no gate oxide or silicon nitride was checked.", "levels": "Passed in HSE06 and DD-r²SCAN, and missed in the other two. 55 of 57 were found, and missed by 0.13 eV on average (10% of the gap), and by up to 0.67. DD-r²SCAN's missed by 0.13, HISS's by 0.18 and r²SCAN's by 0.28. Differences within a host missed by 0.14 eV, which is 90% of their mean size, though those over 0.2 eV had the right sign in 93% of pairs. The only three in oxides (Ga₂O₃ and ZnO) were all about 0.4 eV too shallow (34 to 71% of their depth). HSE06's gaps of GaN and AlN are 8% too narrow, and the other hybrids' 5 to 16% too wide. Oxides' gaps may be further off.", "relaxation_energies": "Missed. 20 were too large by 0.17 eV on average (53% of the measured mean), as an offset and not a factor, and the other hybrids' were larger still. In GaN about 0.07 eV of that comes from how the measured ones are defined. Changes within a host were good to 28%, and those over 0.1 eV had the right sign in 96% of pairs. Ten phonon energies were 37% too low, largely as they leave out the ions beyond the cell.", "light": "Missed. All 16 energies were too low, by 0.45 eV on average (17%; DD-r²SCAN's missed by 12% and HISS's by 11%) and by up to 1.3 in ZnO, though changes over 0.2 eV within a host all had the right sign. Ten widths in GaN were within 11% on average, but their order was unreliable.", "cross_sections": "Missed badly. 30 of 44 got a value. The 16 that release under three times their relaxation energy were off by a median factor of 10, and by up to 10⁵. The other 14 were off by a median factor of about 6,000, and by up to 10¹⁰ or more, nearly all too low, as were all 7 at attractive centres.", "barriers": "Missed. The cross-sections' own had a value for only 11, which missed by 0.02 eV on average, or as much as their size. Of the 16 classical barriers on the curves, 8 were under 0.1 eV, and the rest were 0.12 to 2.3 eV. So a high barrier or a small cross-section here doesn't show that the real capture is slow."}, "known_error": "A random sample, of 69 levels of 25 defects, was repeated in HSE06 in a cell about twice as large, at one k-point. In gaps over 2 eV the levels moved by 0.3% of the gap on average, the relaxation energies by 1.5% of their mean and the barriers by 5% of theirs. In narrower gaps those were 1.3%, 7% and 27%, the last mostly in a few cases. Cross-sections typically moved under twofold, but at worst by over 10⁵ (in Ge). By the later, fuller set of those repeats, about one in nine distances between the minima, and one in seven Huang–Rhys factors, moved by 10% or more. Searching 26 crossings in all coordinates changed their barriers by about 20% of their mean, and lowered 5 by over 0.1 eV. In a small cell, VASP's HSE06 repeated 172 sums of the two relaxation energies to 0.3% of their mean in the wider gaps, and to 0.5% in the narrower. In one more it ended in another electronic state, and was 55% higher. A barrier that rests on an extended curve is rough. Searching 61 defects again, with three times the random moves, found a lower state at 7 of their 183 stable charges (4%).", "definitions": "Q is the mass-weighted distance along the straight line from the higher charge's minimum (x = 0) to the lower's (x = 1). A charge's relaxation energy is its energy at the other's structure above its own minimum. Its phonon energy is from the cell's curvature along Q about that minimum, and its Huang–Rhys factor counts the phonons in its relaxation. A barrier on the curves is the least classical energy at which the two states meet, with the carrier at its band's edge. Tunnelling or a crossing off the line can make a real activation energy far lower, and a repulsive centre's field adds to it. Marcus's is (released − λ)²/4λ, for the mean relaxation energy λ, where the two are within twofold. A capture is inverted if it releases more than the final charge's relaxation energy. Light's energies are vertical ones, between the level and that band's edge. They're given where they lie in the gap and both charges keep the carrier on the defect, and don't show that it glows. A width is at half height, for a Gaussian. It takes one vibration along the line for all those in the cell, and so is narrower than they would give wherever soft and stiff ones both take part. A cross-section is for direct capture by many phonons alone, into one final structure, and is the coefficient over √(3kT/m), with the density-of-states mass. It leaves out capture through excited or hydrogen-like states, other vibrations, Auger capture and light, so a real one can be far larger. The carrier is taken to be in its band, though many oxides trap holes by themselves. A host's atom between the sites, with an empty site beside it, has sometimes just swung aside by about 1 Å, with its bonds whole. A small v is a vacancy.", "notes_with_values_in_HSE06_unless_they_name_another_method": ["Some of these results are doubtful; see the notes after them."], "band_gap_eV": {"HSE06": 7.82, "DD-r²SCAN": 10.58, "HISS": 8.97, "r²SCAN": 6.61}, "level_above_valence_band_eV": {"HSE06": 1.88, "DD-r²SCAN": 3.71, "HISS": 2.57, "r²SCAN": 0.9}, "distance_between_the_minima_u½Å": {"HSE06": 3.45, "DD-r²SCAN": 3.87, "HISS": 3.63, "r²SCAN": 4.56}, "longest_move_of_an_atom_Å": {"HSE06": 0.51, "DD-r²SCAN": 0.58, "HISS": 0.52, "r²SCAN": 1.25}, "part_of_each_relaxation_energy_from_ions_beyond_the_cell_eV": 0.33, "states": [{"charge": 1, "net_spin_μB": 2, "structure_in_HSE06": "One O lies between the sites, with 1 O at 1.45 Å, 1 Si at 1.71 Å and 1 Li at 2.08 Å. One O lies between the sites, with 2 Si at 1.63 to 1.65 Å. One Li lies between the sites, with 4 O at 1.86 to 2.18 Å. A 4-fold site of Si is empty, 1.30 Å from the O, 3.07 Å from the O and 1.38 Å from the Li. A 2-fold site of O is empty, 1.18 Å from the O, 1.60 Å from the O and 1.49 Å from the Li. A 2-fold site of O is empty, 3.57 Å from the O, 1.12 Å from the O and 3.61 Å from the Li.", "relaxation_energy_eV": {"HSE06": 1.42, "DD-r²SCAN": 1.61, "HISS": 1.58, "r²SCAN": 0.96}, "phonon_energy_meV": {"HSE06": 30, "DD-r²SCAN": 29, "HISS": 30, "r²SCAN": 30}, "Huang_Rhys_factor": {"HSE06": 38.0, "DD-r²SCAN": 46.0, "HISS": 44.0, "r²SCAN": 23.0}}, {"charge": 0, "net_spin_μB": 1, "structure_in_HSE06": "One O lies between the sites, with 1 O at 1.44 Å, 1 Si at 1.70 Å and 1 Li at 1.96 Å. One O lies between the sites, with 2 Si at 1.62 to 1.64 Å. One Li lies 0.98 Å from a 4-fold site of Si, with 3 O at 1.70 to 1.96 Å. A 2-fold site of O is empty, 1.24 Å from the O, 1.70 Å from the O and 1.51 Å from the Li. A 2-fold site of O is empty, 3.54 Å from the O, 1.00 Å from the O and 3.90 Å from the Li. The two empty sites are 2.62 Å apart.", "relaxation_energy_eV": {"HSE06": 1.22, "DD-r²SCAN": 1.69, "HISS": 1.63, "r²SCAN": 1.03}, "phonon_energy_meV": {"HSE06": 29, "DD-r²SCAN": 28, "HISS": 29, "r²SCAN": 25}, "Huang_Rhys_factor": {"HSE06": 34.0, "DD-r²SCAN": 51.0, "HISS": 47.0, "r²SCAN": 31.0}}], "electron_capture": {"reaction": "v_Si–Li_i(+1) + e⁻ → v_Si–Li_i(0)", "centre": "attractive", "energy_released_eV": {"HSE06": 5.94, "DD-r²SCAN": 6.87, "HISS": 6.4, "r²SCAN": 5.71}, "barrier_rests_on_an_extended_curve_in": "HSE06, DD-r²SCAN and HISS", "barrier_on_the_curves_eV": {"HSE06": "over 2.5", "DD-r²SCAN": "over 2.5", "HISS": "over 2.5", "r²SCAN": "over 2.5"}, "Marcus's_barrier_eV": {"HSE06": "over 2.5", "DD-r²SCAN": "over 2.5", "HISS": "over 2.5", "r²SCAN": "over 2.5"}, "emitted_light_eV": {"HSE06": 4.72, "DD-r²SCAN": 5.19, "HISS": 4.77, "r²SCAN": 4.68}, "its_width_at_0_K_eV": {"HSE06": 0.55, "DD-r²SCAN": 0.65, "HISS": 0.62, "r²SCAN": 0.55}, "absorbed_light_that_frees_the_carrier_eV": {"HSE06": 7.36, "DD-r²SCAN": 8.48, "HISS": 7.98}, "doubts_on_the_cross_section": "In HSE06 the capture releases over three times its relaxation energy, where one vibration gives far too little, and other routes usually take over. An attractive centre often captures much faster through its hydrogen-like states.", "direct_multiphonon_cross_section_at_300_K_cm²": {"HSE06": "under 1e-24", "DD-r²SCAN": "under 1e-24", "HISS": "under 1e-24"}, "in_HSE06": {"coupling_eV_per_u½Å": 0.046, "coupling_taken_at": "v_Si–Li_i(0)", "Sommerfeld_factor_at_300_K": 25.0}}, "hole_capture": {"reaction": "v_Si–Li_i(0) + h⁺ → v_Si–Li_i(+1)", "centre": "neutral", "energy_released_eV": {"HSE06": 1.88, "DD-r²SCAN": 3.71, "HISS": 2.57, "r²SCAN": 0.9}, "barrier_on_the_curves_eV": {"HSE06": 0.06, "r²SCAN": 0.0}, "Marcus's_barrier_eV": {"HSE06": 0.06, "DD-r²SCAN": 0.64, "HISS": 0.15, "r²SCAN": 0.0}, "emitted_light_eV": {"HSE06": 0.47, "DD-r²SCAN": 2.1, "HISS": 0.99}, "its_width_at_0_K_eV": {"DD-r²SCAN": 0.61, "HISS": 0.62}, "absorbed_light_that_frees_the_carrier_eV": {"HSE06": 3.1, "DD-r²SCAN": 5.39, "HISS": 4.2, "r²SCAN": 1.93}, "direct_multiphonon_cross_section_at_300_K_cm²": {"HSE06": 3.5e-16, "DD-r²SCAN": 7.1e-23, "HISS": 1.5e-17}, "its_range_among_the_hybrids_in_decades": 6.7, "in_HSE06": {"coupling_eV_per_u½Å": 0.0048, "coupling_taken_at": "v_Si–Li_i(+1)", "Sommerfeld_factor_at_300_K": 1.0, "coefficient_at_300_K_cm³_per_s": 2e-09, "cross_section_cm²": {"150 K": 4e-16, "450 K": 3.4e-16}, "its_activation_energy_near_300_K_eV": 0.0}}, "agreement_between_methods": {"the_level_lies": {"in the gap's lower half": "HSE06, DD-r²SCAN, HISS and r²SCAN"}, "the_lower_barrier_on_the_curves_is": {"the hole's": "HSE06, DD-r²SCAN, HISS and r²SCAN"}, "the_electron's_capture_is": {"inverted": "HSE06, DD-r²SCAN, HISS and r²SCAN"}, "the_hole's_capture_is": {"inverted": "HSE06, DD-r²SCAN and HISS", "not inverted": "r²SCAN"}, "range_of_λ_among_the_hybrids_as_percent_of_its_mean": 22}, "atoms_in_HSE06": {"orbital_that_takes_the_carrier": "By Löwdin's projections at x = 0.4 and one k-point, which can make like atoms differ, it has 70% on O6 (mostly p), 12% on O4 (mostly p) and 8% on O9 (mostly p), and 1% on the half of the atoms that is furthest from the defect.", "bonds_and_near_distances_that_change_most_Å_from_+1_to_0": ["O7–Li1 2.180 → 2.675", "O6–Li1 1.858 → 1.695", "O1–Li1 2.082 → 1.956", "Si3–O6 1.659 → 1.546", "O4–O6 2.96 → 3.06", "O10–Si3 1.594 → 1.643", "Si3–O8 1.595 → 1.641"], "columns": "atom | place at x = 0, in Å from the defect's middle | move to x = 1, in Å | moments at x = 0 and 1, in μB | Bader charges likewise", "nearest_atoms": ["Li1 | -0.60 -0.44 1.24 | -0.46 -0.07 -0.21 | 0.02 0.01 | 0.91 0.90", "O1 | -1.22 -0.20 -0.73 | 0.03 0.04 -0.15 | 0.01 0.00 | -0.86 -0.87", "O2 | 1.36 0.25 -0.12 | 0.07 0.09 -0.08 | 0.00 0.00 | -1.68 -1.68", "Si1 | 0.31 0.25 -1.36 | 0.05 0.06 -0.06 | 0.00 0.00 | 3.33 3.33", "Si2 | 2.90 0.08 0.47 | 0.01 0.01 -0.02 | 0.00 0.00 | 3.35 3.35", "O3 | -2.29 0.77 -0.78 | 0.03 0.04 -0.06 | 0.02 0.02 | -0.80 -0.80", "O4 | -1.50 1.16 1.86 | -0.04 0.02 -0.04 | 0.84 0.84 | -0.90 -0.90", "O5 | 4.05 -0.01 -0.64 | 0.05 -0.02 0.02 | 0.00 0.00 | -1.68 -1.68", "O6 | -1.91 -1.74 1.45 | -0.34 0.03 -0.34 | 0.83 0.01 | -0.92 -1.63", "O7 | 0.84 -0.76 2.85 | 0.01 -0.02 0.04 | 0.00 0.00 | -1.68 -1.68", "Si3 | -3.20 -2.11 2.42 | 0.04 0.00 -0.13 | 0.03 0.00 | 3.33 3.32", "O8 | -4.04 -0.84 2.92 | -0.06 -0.08 0.02 | 0.00 0.00 | -1.67 -1.68", "O9 | -2.33 -2.70 3.63 | 0.00 0.04 -0.03 | 0.08 0.00 | -1.62 -1.68", "O10 | -4.14 -3.12 1.63 | -0.06 -0.17 0.18 | 0.01 0.00 | -1.67 -1.68"]}, "curves_in_HSE06": {"columns": "x | Q in u½Å | the cell's energy in eV above its own minimum, of v_Si–Li_i(+1) | of v_Si–Li_i(0). Brackets mark a point that the curve leaves out, as one charge's electrons are changing their state there or before it, and a dash one that wasn't obtained.", "points": ["-1.26 | -4.36 | 2.639 | –", "-0.96 | -3.31 | 1.426 | –", "-0.65 | -2.24 | 0.619 | (2.156)", "0.00 | 0.00 | 0.000 | 0.889", "0.20 | 0.69 | 0.051 | 0.606", "0.40 | 1.38 | 0.198 | 0.366", "0.60 | 2.07 | 0.429 | 0.174", "0.80 | 2.76 | 0.730 | 0.045", "1.00 | 3.45 | 1.084 | 0.000", "1.35 | 4.67 | 1.766 | 0.151", "1.70 | 5.87 | (2.518) | 0.614", "2.05 | 7.06 | – | 1.421", "2.39 | 8.24 | – | 2.624"]}, "host_crystal": {"primitive_cell_Å": ["4.9192 0.0000 0.0000", "-2.4596 4.2602 0.0000", "0.0000 0.0000 5.4160"], "supercell_matrix": [[-2, 1, 0], [-2, -3, 0], [2, 1, 2]], "nearest_image_Å": 13, "means_over_directions_in_r²SCAN": {"optical_permittivity": 2.4, "static_permittivity": 4.5, "mean_longitudinal_optical_phonon_meV": 124}, "masses_of_one_band_and_valley_in_HSE06": {"electron": {"density_of_states": 0.49, "harmonic_mean": 0.49}, "hole": {"density_of_states": 4.2, "harmonic_mean": 3.0}}}, "notes_on_the_results": {"notes_with_values_in_HSE06_unless_they_name_another_method": ["In the search for starts this pair at +1 lay above its separated parts at every Fermi level, so there it isn't bound, and would last only while they can't move.", "In HSE06 the carrier moves to other atoms on the way to the conduction band, and the curves follow it. Its first orbital might give a lower barrier.", "In r²SCAN an atom ended over 0.25 Å from its start, so the values are for another structure than HSE06's.", "In r²SCAN an atom moves by over 0.6 Å, so one straight vibration describes the change only roughly.", "A level that involves a strongly relaxed state can depend on the cell. "]}, "run_times": ["HSE06 relaxation and search for lower electronic states in our DFT code, 3 runs (144 atoms): 26 to 43 s each on one H100.", "HSE06 in our DFT code: both charges' relaxations, the points of both curves, and the searches for lower electronic states (144 atoms): 187 s on one H100.", "HSE06 relaxation of the perfect supercell, and band edges in the primitive cell, in our DFT code (144 atoms): 15 s on one H200.", "HSE06 electron–phonon couplings with the band edges in our DFT code (144 atoms): 157 s on one H100.", "DD-r²SCAN in our DFT code: both charges' relaxations, the points of both curves, and the searches for lower electronic states (144 atoms): 374 s on one H100.", "DD-r²SCAN relaxation of the perfect supercell, and band edges in the primitive cell, in our DFT code (144 atoms): 14 s on one H200.", "HISS in our DFT code: both charges' relaxations, the points of both curves, and the searches for lower electronic states (144 atoms): 258 s on one H100.", "HISS relaxation of the perfect supercell, and band edges in the primitive cell, in our DFT code (144 atoms): 24 s on one H200.", "r²SCAN in our DFT code: both charges' relaxations, the points of both curves, and the searches for lower electronic states (144 atoms): 1,234 s on 32 vCPUs (AMD EPYC 9755).", "r²SCAN relaxation of the perfect supercell, and band edges in the primitive cell, in our DFT code (144 atoms): 10 s on 32 vCPUs (AMD EPYC)."]}